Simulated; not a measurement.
{"formula": "NH4NaNi3(P2O7)2·2H2O", "space_group": "C2/c", "property": "magnetic ground state among collinear orders", "method": {"name": "r²SCAN+U (U = 2.4 eV on Ni)", "program": "dft", "known_error": "On oxides and halides with a U in our tests, it told rightly whether a magnet has a net moment or is an antiferromagnet in 158 of 184, missed measured ordered moments by 0.3 μB on average, and gave an order to 10 of 11 that really have none. Its competing phases and elements may have used any of our builds. Put on one zero, their energies agreed within 0.13 meV per atom in nine of ten, but about one magnetic run in fifty ended in another state."}, "notes": ["The moments are spins alone, and a site's is that within a sphere whose radius is about 0.4 of its atom's shortest bond.", "A label such as Ni1 counts that element's sites, in the structure's order.", "In our tests on oxides of divalent Mn or Ni, the gap in r²SCAN with a U was mostly too narrow, by up to 1.8 eV."], "caution": "Some of these results are doubtful; see the notes after them.", "structure": {"cell": {"a": 19.021, "b": 7.99, "c": 9.135, "beta": 108.12}, "sites": [["Na", "4e", 0, 0.5397, 0.25], ["Ni", "4c", 0.25, 0.25, 0], ["Ni", "8f", 0.1849, 0.3882, 0.4338], ["P", "8f", 0.1007, 0.3155, 0.0888], ["P", "8f", 0.1995, 0.047, 0.2429], ["O", "8f", 0.0253, 0.304, 0.9685], ["O", "8f", 0.1004, 0.4107, 0.232], ["O", "8f", 0.1147, 0.2553, 0.5185], ["O", "8f", 0.1194, 0.1215, 0.1421], ["O", "8f", 0.1608, 0.3761, 0.0223], ["O", "8f", 0.1827, 0.1221, 0.7979], ["O", "8f", 0.2301, 0.1734, 0.3714], ["O", "8f", 0.2447, 0.0438, 0.1314], ["N", "4e", 0, 0.957, 0.25], ["H", "8f", 0.015, 0.1204, 0.8462], ["H", "8f", 0.044, 0.0293, 0.2473], ["H", "8f", 0.0645, 0.2888, 0.5137], ["H", "8f", 0.1401, 0.225, 0.6268]], "relaxed_in": "r²SCAN+U (U = 2.4 eV on Ni)", "starting_structure": "a measured one from the Crystallography Open Database"}, "values": {"magnetic_order": "antiferromagnetic", "kind_of_order_is_decided_in_this_method": false, "net_moment_μB_per_formula_unit": 0.0, "site_moments_μB": {"Ni1": [1.74, -1.74], "Ni2": [1.74, -1.74], "O5": [0.05, -0.05], "O7": [0.05, -0.05], "O8": [0.05, -0.05]}, "list_of_orders": [{"order": "spins opposed in none of the Ni1–Ni2 pairs at 3.13 Å, all at 4.64 Å and none of the Ni2–Ni2 pairs at 6.79 Å", "energy_meV_per_magnetic_atom": -0.3}, {"order": "the ground state's order (spins opposed in none of the Ni1–Ni2 pairs at 3.13 Å, all at 4.64 Å and all of the Ni2–Ni2 pairs at 6.79 Å)", "energy_meV_per_magnetic_atom": -0.3}, {"order": "spins opposed in none of the Ni1–Ni2 pairs at 3.13 Å, none at 4.64 Å and all of the Ni2–Ni2 pairs at 6.79 Å", "energy_meV_per_magnetic_atom": 0.0}, {"order": "parallel spins", "energy_meV_per_magnetic_atom": 0}, {"order": "spins opposed in all of the Ni1–Ni2 pairs at 3.13 Å, all at 4.64 Å and none of the Ni2–Ni2 pairs at 6.79 Å", "energy_meV_per_magnetic_atom": 1.2}]}, "ground_state": {"method": "r²SCAN+U", "program": "dft", "energy_above_hull_meV_per_atom": 0}, "notes_on_the_results": {"notes": ["By their coarse meshes of k-points, the list's energies can be several meV off.", "The magnetic order is undecided, since the lowest states are too close to rank with confidence. One of them has a net moment of 6.0 μB per formula unit, and the values are for another. Spins are parallel out to 3.26 Å, and opposed in all of the Ni1–Ni2 pairs at 4.64 Å and in all of the Ni2–Ni2 pairs at 4.90 Å.", "This is the lowest state found from 20 collinear starts. The list's distances and energies, per Ni, are from rougher runs with fewer k-points, on the structure relaxed from parallel spins. With the full k-points, and relaxed only where that promised a gain, this state lies 0.3 meV per Ni below parallel spins. Relaxing this order promised next to no gain, so its structure is the one to which the parallel start relaxed. The gap depends on the order: in r²SCAN+U and on the same k-points, another state, with a net moment of 6.0 μB per formula unit, has a gap that is 0.06 eV narrower. The list leaves out further states, from +0.2 up."]}}